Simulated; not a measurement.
{"formula": "TiO2", "space_group": "P4_2/mnm", "property": "the elastic constants, and the bulk, shear and Young's moduli", "method": {"name": "small strains, starting from the crystal as relaxed in optB88-vdW", "program": "VASP 6.6.1", "run_in": "optB88-vdW", "as_run": ["VASP strained the relaxed crystal, in optB88-vdW."], "in_general": "The cell is strained slightly along each independent direction, its atoms are relaxed, and the elastic constants are read from the stresses, in the ground state's own method and magnetic order. The moduli are Hill's means for a dense polycrystal at 0 K. They say how a perfect crystal gives at first, and nothing of when it yields or breaks. Our DFT code, VASP or ABINIT gives the forces and stresses, and our own scripts fit the constants to them. Outside our DFT code they also relax the atoms, and they correct VASP's stress for its cutoff."}, "notes": ["VASP strained the relaxed crystal, in optB88-vdW."], "caution": "Some of these results are doubtful; see the notes after them.", "values": {"bulk_modulus_in_GPa": 219, "shear_modulus_in_GPa": 109, "Young's_modulus_in_GPa": 280}, "structure": {"cell": {"a": 4.622, "c": 2.962}, "sites": [["Ti", "2a", 0, 0, 0], ["O", "4f", 0.3044, 0.3044, 0]], "relaxed_in": "optB88-vdW", "starting_structure": "a measured one from the Crystallography Open Database"}, "notes_on_the_results": {"notes": ["Elastic constants in GPa (atoms relaxed under strains of about 1%, x along a and y in the plane of a and b): C₁₁ = 267, C₁₂ = 189, C₁₃ = 153, C₃₃ = 481, C₄₄ = 119, C₆₆ = 222.", "A polycrystal, by Hill's mean: bulk modulus 219 GPa, shear modulus 109 GPa, Young's modulus 280 GPa, Poisson's ratio 0.29. The crystal is so anisotropic that the mean is only a rough guide, since Reuss's and Voigt's bounds put the shear modulus between 91.5 and 127 GPa."]}, "run_times": {"this_calculation": ["The learned potential PET-OMat, finite-difference Hessian to precondition DFT's relaxation, 5 runs (6 atoms): 8 to 10 s each on 4 vCPUs (AMD EPYC), summing to 45 s.", "VASP, optB88-vdW relaxation in a fixed cell for the elastic constants, 5 runs (6 atoms, 300 k-points): from 52 s (2 steps) to 2.2 min (3 steps) on 16 vCPUs (AMD EPYC), summing to 7.2 min.", "Together these used 2.0 vCPU-hours."]}}